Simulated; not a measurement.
{"material": "amorphous SiO₂/largely crystalline HfO₂ with an oxide layer of 75% Pa and 25% Eu", "family": "dipole layers between amorphous silica and largely crystalline hafnia", "design": {"dopant": "Pa", "codopant": "Eu", "share": 25}, "added_cations_1e14_per_cm2": {"Eu": 1.81, "Pa": 5.44}, "method": "Learned potentials made this structure. NEP89 quenched the two films, and PET-MAD relaxed them, and then, with every mass set to 25 u, melted the middle of the stack at 5000 K, held it at 3200 K for 4.5 ps, cooled it to 1400 K in 9 ps and then to 100 K, and relaxed it. r²SCAN in VASP at 420 eV (PAW, Γ point, dipole correction) then relaxed it for up to 12 steps, towards 0.12 eV/Å. Atoms tagged 0 stayed where the potentials put them, and those tagged 2 moved as one body. A threshold shift is the vacuum step of a blank, which is the same stack with a layer of HfO₂, less this stack's. The learned potential is poor for open 4f shells, so it melted Y in place of Eu, and only the DFT relaxation tells the two apart. There Eu is trivalent, with its 4f electrons held in the core, so their levels are left out of the gap. Our DFT code has no PAW file of Eu, Gd or Yb with 4f in the core, so VASP calculated these cells. The undoped ones are our DFT code's.", "check_against_measurements": "This method missed its check: for six elements, differences between mean shifts were 0.32 V off, where 0.25 was allowed and predicting no change gives 0.44. That supports a large change's direction, and not its size. The other quantities are unchecked. No measured shift was compared for Eu. No measured shift was compared for Pa.", "limits": "There is no silicon channel, gate metal or fixed charge, and the layer was put at the interface by hand. The potentials have no explicit long-range electrostatics. PET-MAD's energies favour large dipoles more than r²SCAN's do, so it probably exaggerates differences between layers. The slab's free faces can set its gap. The melt's height is fixed by an assumed volume for each oxide, which the added thickness mostly repeats.", "note": "This is one small glass. Its step scatters from glass to glass by 0.6 to 1.2 V, depending on the layer, so only the mean of many is a prediction. A state's shares are of its weight inside VASP's PAW spheres, and another division would give other shares.", "zero_of_the_shifts": "The blank only adds HfO₂ to HfO₂, which should shift nothing, yet its vacuum step lies 0.26 ± 0.05 V from that of the stack with no layer, for an unknown cause. So the zero of these shifts is unsure by about that much, and those from the blank were mostly more negative than the measured ones.", "threshold_shift_of_all_cells_V": {"mean": -0.34, "standard_error": 0.055, "cells": 128, "mean_from_the_stack_with_no_layer": -0.075}, "r2SCAN": {"vacuum_step_hafnia_less_silica_eV": -1.931, "slab_gap_eV": 2.723, "highest_filled_state_shares": {"Si": 0.0, "O": 0.93, "Hf": 0.03, "Pa": 0.03, "Eu": 0.0}, "lowest_empty_state_shares": {"Si": 0.0, "O": 0.01, "Hf": 0.01, "Pa": 0.98, "Eu": 0.0}, "threshold_shift_V": -0.471, "largest_force_left_eV_per_angstrom": 0.178, "dopants": {"Eu": {"effective_coordination_number": 5.1, "oxygen_bond_angstrom": 2.32, "share_of_its_oxygens_on_Si": 0.5, "share_of_its_oxygens_on_Hf": 0.42}, "Pa": {"effective_coordination_number": 5.57, "oxygen_bond_angstrom": 2.191, "share_of_its_oxygens_on_Si": 0.37, "share_of_its_oxygens_on_Hf": 0.6}}, "Si_O_Si_bridges": 42, "oxygens_on_one_Si": 13, "O_O_bonds": 0}, "structure_from_the_learned_potentials": {"cell_angstrom": [10.5, 10.5, 30.0], "elements": "Si O O O O O Si Si Si O O Si O O O O Si O Si O O Si Si O O O Si O O Si O O Si Si O Si O Si O O Si Si Si O O O O O Si O O O O O O O O O Si O O O Si O Si O Si O O O Si O Hf Hf Hf O O O O O O O O O O O O Hf Hf Hf O O Hf Hf Hf O Hf Hf O Hf Hf O O O O O Hf O O O Hf Hf O Hf O O O Hf O Hf O O O O O O O O Hf O O O O O O Hf Hf Hf O Hf O O O O O O O Pa O O O O O O Pa O O Pa O Pa Eu O Eu Pa O O O O Pa O", "tags": "11100010111010010101100000010100011110001100100101010010101101101001010122221122211221111112112221212121112211112111221221111222221221212221112211111111111111111111111111", "positions_angstrom": [[8.593, 5.767, 11.508], [9.078, 5.253, 10.03], [4.491, 9.941, 10.158], [1.648, 9.165, 5.784], [3.771, 7.743, 5.406], [7.476, 1.032, 6.047], [3.773, 2.454, 12.663], [8.667, 5.42, 8.46], [3.738, 1.463, 15.562], [0.038, 2.512, 11.293], [6.308, 3.679, 11.077], [5.131, 8.196, 6.193], [8.234, 7.368, 14.836], [7.151, 5.95, 8.34], [3.136, 3.356, 7.35], [7.216, 6.59, 11.186], [9.757, 3.975, 6.438], [3.92, 10.426, 16.122], [4.71, 3.02, 7.322], [4.487, 1.828, 11.365], [1.727, 4.058, 9.749], [0.182, 9.459, 6.4], [2.316, 7.725, 6.102], [6.136, 0.165, 8.069], [9.752, 8.157, 6.063], [8.655, 4.036, 7.627], [6.038, 0.501, 6.51], [0.243, 10.392, 12.674], [9.465, 2.635, 5.633], [1.235, 3.6, 11.279], [4.958, 1.707, 6.384], [1.26, 6.576, 5.683], [10.224, 6.617, 6.248], [4.008, 8.73, 11.183], [10.292, 4.842, 14.802], [5.625, 2.408, 10.362], [7.925, 8.959, 12.285], [5.891, 5.716, 7.352], [1.317, 1.88, 8.651], [0.708, 3.971, 7.155], [5.987, 10.217, 9.579], [6.566, 3.912, 12.715], [0.189, 0.71, 8.81], [9.818, 6.382, 7.819], [6.34, 5.091, 13.888], [0.458, 9.828, 7.976], [9.933, 0.17, 5.684], [8.185, 4.533, 12.507], [9.016, 1.282, 6.401], [2.317, 2.795, 12.148], [6.062, 6.858, 6.177], [10.313, 0.206, 10.255], [9.345, 1.273, 8.021], [4.539, 5.926, 8.243], [3.591, 7.565, 10.094], [2.402, 7.455, 7.713], [0.856, 4.876, 12.212], [9.585, 5.311, 5.51], [10.103, 0.981, 11.657], [4.606, 3.798, 13.031], [4.741, 8.423, 7.764], [2.976, 8.968, 12.357], [1.003, 5.366, 13.774], [5.104, 2.772, 8.866], [6.907, 8.142, 11.323], [5.697, 9.625, 5.687], [1.774, 3.389, 8.22], [9.548, 6.852, 12.259], [5.662, 4.224, 6.752], [5.424, 8.347, 11.948], [3.788, 7.325, 8.52], [6.914, 8.931, 9.893], [4.42, 4.619, 24.154], [7.92, 9.872, 24.172], [6.17, 1.955, 23.057], [7.92, 0.84, 22.78], [2.508, 7.653, 20.859], [3.789, 1.382, 13.895], [6.172, 8.577, 24.541], [4.421, 3.366, 22.569], [7.924, 8.621, 22.587], [6.054, 8.241, 17.212], [5.704, 3.897, 18.547], [6.168, 5.766, 24.587], [6.167, 0.52, 24.593], [6.258, 2.447, 20.925], [9.616, 7.472, 20.942], [0.648, 8.844, 20.469], [5.04, 9.957, 17.839], [6.596, 2.326, 17.336], [6.24, 7.378, 21.047], [4.42, 0.839, 22.772], [0.567, 9.331, 17.104], [1.041, 3.572, 20.429], [4.42, 9.873, 24.169], [0.92, 0.84, 22.773], [0.92, 4.62, 24.159], [9.494, 6.21, 19.105], [4.422, 8.619, 22.585], [7.551, 9.054, 16.046], [7.918, 4.619, 24.157], [4.974, 2.52, 15.947], [2.67, 0.523, 24.59], [8.497, 5.753, 17.334], [2.666, 2.151, 20.896], [1.068, 10.23, 19.092], [2.672, 7.209, 23.066], [9.666, 3.327, 24.532], [9.771, 2.205, 20.917], [2.707, 4.624, 19.906], [6.478, 6.232, 18.259], [9.988, 1.116, 18.96], [9.673, 8.579, 24.542], [7.713, 8.792, 20.476], [3.621, 9.006, 18.826], [0.638, 5.337, 18.072], [7.921, 6.094, 22.774], [9.669, 1.958, 23.061], [5.971, 9.628, 19.832], [9.672, 7.21, 23.067], [2.672, 5.768, 24.587], [9.292, 8.64, 16.902], [7.8, 3.314, 16.06], [7.913, 7.609, 18.941], [9.321, 10.016, 20.235], [2.671, 3.328, 24.525], [0.915, 3.367, 22.575], [9.671, 0.522, 24.594], [2.67, 1.956, 23.055], [7.92, 3.367, 22.572], [6.05, 5.55, 16.416], [9.67, 5.768, 24.587], [0.922, 6.092, 22.773], [3.065, 4.869, 17.027], [0.92, 8.618, 22.585], [8.078, 3.435, 20.444], [0.92, 9.874, 24.168], [6.171, 7.21, 23.065], [6.169, 3.325, 24.526], [4.487, 8.213, 20.428], [7.59, 5.202, 19.688], [6.851, 0.328, 17.012], [4.421, 6.092, 22.768], [2.67, 8.58, 24.539], [6.738, 2.463, 13.461], [6.564, 1.056, 10.346], [8.15, 2.261, 18.782], [9.94, 8.584, 13.569], [2.213, 7.822, 16.806], [0.879, 9.306, 15.079], [4.874, 1.436, 18.528], [4.646, 6.581, 19.114], [8.636, 10.118, 14.563], [8.574, 1.145, 12.119], [2.489, 6.47, 18.334], [6.11, 9.666, 14.54], [0.498, 7.727, 18.822], [7.02, 0.358, 13.227], [4.075, 6.735, 14.692], [4.357, 4.855, 15.145], [2.903, 8.536, 14.51], [10.177, 0.65, 17.099], [1.124, 3.694, 16.545], [8.093, 5.241, 15.295], [2.366, 2.084, 16.068], [1.2, 6.977, 13.881], [2.226, 4.542, 14.497], [0.772, 2.67, 18.694], [4.39, 3.026, 19.944], [9.899, 4.722, 20.44]]}, "structure_after_r2SCAN": {"cell_angstrom": [10.5, 10.5, 30.0], "elements": "Si O O O O O Si Si Si O O Si O O O O Si O Si O O Si Si O O O Si O O Si O O Si Si O Si O Si O O Si Si Si O O O O O Si O O O O O O O O O Si O O O Si O Si O Si O O O Si O Hf Hf Hf O O O O O O O O O O O O Hf Hf Hf O O Hf Hf Hf O Hf Hf O Hf Hf O O O O O Hf O O O Hf Hf O Hf O O O Hf O Hf O O O O O O O O Hf O O O O O O Hf Hf Hf O Hf O O O O O O O Pa O O O O O O Pa O O Pa O Pa Eu O Eu Pa O O O O Pa O", "tags": "11100010111010010101100000010100011110001100100101010010101101101001010122221122211221111112112221212121112211112111221221111222221221212221112211111111111111111111111111", "positions_angstrom": [[8.656, 5.853, 11.521], [9.101, 5.306, 10.039], [4.549, 10.025, 10.102], [1.648, 9.165, 5.784], [3.771, 7.743, 5.406], [7.476, 1.032, 6.047], [3.865, 2.637, 12.642], [8.667, 5.42, 8.46], [3.879, 1.906, 15.547], [0.138, 2.689, 11.293], [6.37, 3.755, 11.038], [5.131, 8.196, 6.193], [8.269, 7.774, 14.766], [7.151, 5.95, 8.34], [3.136, 3.356, 7.35], [7.286, 6.694, 11.194], [9.757, 3.975, 6.438], [4.035, 10.908, 16.181], [4.71, 3.02, 7.322], [4.606, 1.904, 11.42], [1.787, 4.134, 9.695], [0.182, 9.459, 6.4], [2.316, 7.725, 6.102], [6.136, 0.165, 8.069], [9.752, 8.157, 6.063], [8.655, 4.036, 7.627], [6.038, 0.501, 6.51], [0.272, 10.622, 12.678], [9.465, 2.635, 5.633], [1.324, 3.781, 11.241], [4.958, 1.707, 6.384], [1.26, 6.576, 5.683], [10.224, 6.617, 6.248], [4.085, 8.834, 11.133], [10.395, 5.246, 14.674], [5.69, 2.471, 10.34], [8.046, 9.119, 12.224], [5.891, 5.716, 7.352], [1.317, 1.88, 8.651], [0.708, 3.971, 7.155], [6.055, 10.264, 9.568], [6.589, 4.043, 12.687], [0.189, 0.71, 8.81], [9.818, 6.382, 7.819], [6.402, 5.315, 13.8], [0.458, 9.828, 7.976], [9.933, 0.17, 5.684], [8.225, 4.611, 12.505], [9.016, 1.282, 6.401], [2.428, 3.012, 12.115], [6.062, 6.858, 6.177], [10.312, 0.313, 10.281], [9.345, 1.273, 8.021], [4.539, 5.926, 8.243], [3.648, 7.623, 10.105], [2.402, 7.455, 7.713], [0.974, 5.122, 12.088], [9.585, 5.311, 5.51], [10.145, 1.182, 11.632], [4.705, 3.982, 12.999], [4.741, 8.423, 7.764], [3.085, 9.23, 12.283], [1.075, 5.758, 13.602], [5.104, 2.772, 8.866], [7.011, 8.251, 11.312], [5.697, 9.625, 5.687], [1.774, 3.389, 8.22], [9.565, 6.885, 12.388], [5.662, 4.224, 6.752], [5.516, 8.488, 11.911], [3.788, 7.325, 8.52], [7.003, 8.992, 9.858], [4.612, 5.219, 23.983], [8.112, 10.471, 24.002], [6.362, 2.554, 22.887], [8.112, 1.439, 22.609], [2.695, 8.163, 20.707], [3.848, 1.608, 13.908], [6.364, 9.177, 24.371], [4.613, 3.966, 22.398], [8.116, 9.22, 22.416], [6.159, 8.693, 17.13], [5.898, 4.394, 18.374], [6.36, 6.366, 24.416], [6.359, 1.12, 24.423], [6.45, 3.033, 20.78], [9.783, 8.016, 20.772], [0.83, 9.37, 20.304], [5.228, 10.461, 17.813], [6.77, 2.789, 17.23], [6.458, 7.901, 20.895], [4.612, 1.438, 22.601], [0.694, 9.798, 16.96], [1.208, 4.127, 20.256], [4.611, 10.473, 23.998], [1.112, 1.44, 22.602], [1.112, 5.22, 23.989], [9.645, 6.72, 18.928], [4.614, 9.218, 22.415], [7.632, 9.496, 15.945], [8.11, 5.218, 23.987], [5.117, 2.964, 15.864], [2.862, 1.123, 24.419], [8.676, 6.199, 17.164], [2.844, 2.736, 20.739], [1.261, 10.765, 18.977], [2.864, 7.808, 22.896], [9.858, 3.927, 24.362], [9.961, 2.753, 20.762], [2.904, 5.132, 19.744], [6.632, 6.706, 18.093], [10.162, 1.617, 18.84], [9.865, 9.179, 24.372], [7.918, 9.277, 20.309], [3.802, 9.429, 18.706], [0.839, 5.847, 18.048], [8.113, 6.694, 22.603], [9.861, 2.557, 22.891], [6.155, 10.112, 19.708], [9.863, 7.81, 22.897], [2.864, 6.367, 24.416], [9.465, 9.049, 16.632], [7.944, 3.759, 15.948], [8.085, 8.12, 18.748], [9.498, 10.522, 20.062], [2.863, 3.927, 24.354], [1.107, 3.966, 22.405], [9.863, 1.122, 24.423], [2.862, 2.556, 22.885], [8.111, 3.967, 22.402], [6.213, 6.017, 16.252], [9.862, 6.367, 24.417], [1.114, 6.691, 22.602], [3.206, 5.435, 16.893], [1.112, 9.217, 22.415], [8.274, 3.974, 20.288], [1.112, 10.474, 23.998], [6.363, 7.809, 22.895], [6.361, 3.925, 24.356], [4.692, 8.686, 20.303], [7.77, 5.728, 19.526], [6.994, 0.772, 16.914], [4.613, 6.692, 22.598], [2.862, 9.179, 24.369], [6.757, 2.599, 13.456], [6.628, 1.112, 10.333], [8.324, 2.76, 18.649], [10.039, 8.845, 13.606], [2.396, 8.34, 16.69], [1.039, 9.715, 14.98], [5.067, 1.937, 18.475], [4.839, 7.034, 19.024], [8.637, 10.45, 14.393], [8.607, 1.395, 12.032], [2.676, 7.025, 18.219], [6.107, 9.984, 14.495], [0.666, 8.263, 18.653], [7.039, 0.555, 13.038], [4.21, 7.167, 14.584], [4.465, 5.285, 15.021], [3.229, 9.132, 14.479], [10.279, 1.086, 16.997], [1.201, 4.211, 16.432], [8.2, 5.663, 15.131], [2.532, 2.614, 15.99], [1.237, 7.38, 13.723], [2.356, 5.037, 14.351], [0.912, 3.178, 18.558], [4.584, 3.583, 19.816], [10.052, 5.253, 20.287]]}, "run_times": ["melt and quench of 2 cells with the learned potential PET-MAD, 64 runs (170 atoms): 2,748 to 5,863 s each on 4 vCPUs (AMD EPYC, Intel Xeon).", "r²SCAN relaxation in VASP, 128 runs (170 atoms): 1,240 to 6,112 s each on 16 vCPUs (AMD EPYC, Intel Xeon).", "HSE06 single point in VASP, 4 runs (170 atoms): 1,778 to 3,280 s each on 16 vCPUs (AMD EPYC)."]}